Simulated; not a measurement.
{"formula": "Na2ZnSi2O6", "space_group": "Fdd2", "property": "refractive index and optical absorption", "method": {"name": "r²SCAN by independent particles, moved to HSE06's gap, without excitons, local fields, phonons or spin–orbit coupling", "program": "dft", "known_error": "In our tests on 54 crystals with direct gaps over 1.2 eV, it missed the refractive index measured below the gap by 3% on average, while Abbe numbers were about a quarter too high, and absorption near the edge was often only half the measured."}, "notes": ["The remaining notes are on the crystal's structure and ground state.", "The gap in r²SCAN is typically 20 to 30% too narrow, by our tests."], "structure": {"cell": {"a": 7.11, "b": 21.394, "c": 7.393}, "sites": [["Na", "16b", 0.0178, 0.1726, 0], ["Zn", "8a", 0, 0, 0.0242], ["Si", "16b", 0.0357, 0.1668, 0.548], ["O", "16b", 0.0275, 0.2677, 0.1326], ["O", "16b", 0.0473, 0.4216, 0.6524], ["O", "16b", 0.0963, 0.1184, 0.7143]], "relaxed_in": "r²SCAN", "starting_structure": "a measured one from the Crystallography Open Database"}, "values": {"refractive_index_at_long_wavelengths": 1.56, "electronic_permittivity": 2.42, "refractive_index_at_589_nm": 1.57, "birefringence_at_long_wavelengths": 0.002, "birefringence_at_589_nm": 0.002, "abbe_number": 65, "onset_of_direct_absorption_at_1_per_μm_eV": 5.98, "onset_above_band_gap_eV": 0.09, "onset_of_direct_absorption_at_10_per_μm_eV": 7.14, "direct_absorption_at_589_nm_per_μm": 0, "efficiency_of_an_ideal_solar_cell_0.5_μm_thick_by_direct_absorption_percent": 0.0}, "ground_state": {"method": "r²SCAN", "program": "dft", "energy_above_hull_meV_per_atom": 0, "magnetic_order": "none"}, "notes_on_the_results": {"notes": ["Every transition is moved up by 1.22 eV, which makes the least direct gap 5.92 eV, as in HSE06. The band gap in HSE06 is 5.89 eV, and without phonons nothing is absorbed between the two.", "The transition across r²SCAN's least direct gap, at Γ, is allowed: its Kane energy 2|p|²/m is 1.39 eV, as a mean over polarisations (1.6 along a, 0.00 along b and 2.5 along c). That is summed over the 2 transitions within about 0.03 eV of the lowest.", "Some polarisation reaches 1 per μm at 5.95 eV, and at 6.40 eV all of them do, a spread of 0.45 eV. By axis, it is first reached at 5.96 eV along a, 6.40 eV along b and 5.95 eV along c.", "Up to 13 eV, the mean ε₂, smoothed, has a peak of 2.7 at 11.7 eV.", "The onsets share the error of HSE06's gap. In our tests on crystals other than halides to which it gave 4 to 6 eV, HSE06 missed 14 measured band gaps by 0.4 eV on average, nearly always too narrow, and 28 edges of absorption by as much, either way."]}, "run_times": {"this_property": ["HSE06 single point with band energies (22 atoms, 25 k-points, bands at 6 k-points): 31 s on 16 vCPUs (AMD EPYC).", "r²SCAN single point with independent-particle optics, 2 runs (22 atoms, 64 k-points): 34 s (1 k-point for the optics, 41 empty bands) and 7.0 min (63 empty bands) on 4 vCPUs (AMD EPYC).", "Together these used 38 vCPU-minutes."]}}